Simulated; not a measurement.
{"formula": "Y3ScNi8", "space_group": "R3m", "property": "orbital make-up of the electronic states", "method": {"name": "r²SCAN, with Löwdin's projections of the states", "program": "our DFT code", "known_error": "In our tests on 61 crystals, our DFT code and VASP agreed within 0.05 eV on a centre and 1 point on a share nine times in ten, but another choice of orbitals often changes a share by 10 to 60% of itself, and typically moves a centre by 0.1 eV, or by 0.3 for an early metal's d and 0.7 for a metal's p."}, "notes": ["Our DFT code projects the states on free atoms' orbitals, made orthogonal by Löwdin's method, and our own script averages over energy, so counts and shares are approximate.", "A shell's centre is the mean energy of the middle 80% of its filled states, over all its element's atoms, and its marks are the means around their 10% and 90% points. Its count includes its share of the bonds, so a formally empty shell has one too.", "Energies are from the Fermi level, and states are counted down to −12 eV, or −17 for Y 4d and Sc 3d. A shell may have gaps between its marks, so its centre is a mean and needn't be a level. Weight in a distant band can pull a mark far out, and the centre too.", "Densities of states are of both spins, and are converged to about 5%, except beside narrow peaks and in dips. Those at the Fermi level are averaged over about 0.1 eV, so beside a steep edge they take in its tail.", "The rest of the states lies in shells that aren't named, such as most elements' outer s, or in no orbital, as between the atoms. Most metals' empty p shells aren't projected on, so their neighbours' counts and shares take in part of that weight.", "The d shells of Y and Sc are wide enough to take in part of the neighbours' states, so their weight in the filled states and at the Fermi level can be too high."], "structure": {"cell": {"a": 4.989, "c": 24.459}, "sites": [["Y", "3a", 0, 0, 0], ["Y", "3a", 0, 0, 0.1262], ["Y", "3a", 0, 0, 0.5048], ["Sc", "3a", 0, 0, 0.6285], ["Ni", "3a", 0, 0, 0.3142], ["Ni", "3a", 0, 0, 0.8145], ["Ni", "9b", 0.1668, 0.8332, 0.8993], ["Ni", "9b", 0.1677, 0.8323, 0.3965]], "relaxed_in": "r²SCAN", "starting_structure": "a calculated one from the Alexandria database"}, "values": {"filled_shells": {"Y 4d": {"electrons_per_atom": 2.4, "centre_eV": -2.62, "lower_mark_eV": -4.6, "upper_mark_eV": -0.6}, "Sc 3d": {"electrons_per_atom": 1.9, "centre_eV": -2.26, "lower_mark_eV": -4.2, "upper_mark_eV": -0.5}, "Ni 3d": {"electrons_per_atom": 8.9, "centre_eV": -1.97, "lower_mark_eV": -3.3, "upper_mark_eV": -0.7}}, "states_at_the_fermi_level_per_eV_per_atom": 0.45, "mean_states_per_eV_per_atom_in_ranges_from_the_fermi_level": {"−1.5 to 0 eV": 1.55, "−0.3 to 0 eV": 0.71, "0 to 0.3 eV": 0.54, "0 to 1.5 eV": 0.87}, "shares_at_the_fermi_level_percent": {"Ni 3d": 51, "Y 4d": 18, "Sc 3d": 8, "the rest": 23}, "states_at_the_fermi_level_per_eV_per_atom_of_its_element": {"Y 4d": 0.32, "Sc 3d": 0.42, "Ni 3d": 0.35}}, "ground_state": {"method": "r²SCAN", "program": "our DFT code", "energy_above_hull_meV_per_atom": 9, "magnetic_order": "none"}, "notes_on_the_results": {"notes": ["Within 1.5 eV of the Fermi level the density of states, per eV and atom and averaged over about 0.1 eV, is highest (3.45) at −1.20 eV. It stays above half of that from −1.38 to −0.83 eV. Within 1.5 eV of the Fermi level it is lowest (0.45) at +0.05 eV."]}, "run_times": {"this_property": ["Our DFT code, r²SCAN single point with density of states (12 atoms, 8×8×8 k-mesh, 16×16×16 k-mesh for the density of states): 97 s on 16 vCPUs (AMD EPYC)."]}}